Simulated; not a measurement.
{"formula": "Rb3PdH5", "space_group": "P4/mbm", "property": "point defect", "of": {"defect": "interstitial Li"}, "method": {"name": "r²SCAN supercell at one k-point, searched from several starting structures in PBEsol, corrected for its size, and set against HSE06's band edges", "program": "VASP 6.6.1, with our DFT code for the band edges and the permittivity, and pydefect 0.10.1 for the correction"}, "notes": ["Charges from +1 to −1 were calculated, in a supercell of 54 atoms whose images lie 9.8 Å apart. There, at one mean-value k-point, away from Γ, VASP relaxed eight defect structures with PBEsol, and then, with r²SCAN, the best at each charge that the defect held. A relaxation stops, often at its first step in the second functional, once it is predicted to gain under 4 meV more in the first or 8 meV in the second, and that gain is counted. One that runs out of steps may have up to 50 meV left. The size correction (after Kumagai and Oba) uses a static permittivity of 7.9 to 8.9 by axis.", "Only its likeliest places were calculated, so a lower one may have been missed. Only the nearest neighbours are listed, so longer bonds may be left out. In such a compound of Pd, HSE06's gap may be too wide as well as too narrow, and the levels' depths err with it. The edges' error also passes into the formation energies of charged states, and of those with a shallow or localised carrier.", "The remaining notes are on the crystal's structure and ground state.", "The gap in r²SCAN is typically 20 to 30% too narrow, by our tests."], "caution": "Some of these results are doubtful; see the notes after them.", "values": {"host_band_gap_eV": 3.8, "stable_charges": [1, 0], "further_charges_may_be_stable": true, "transition_levels": [{"charges": "+1/0", "above_valence_band_eV": null, "below_conduction_band_eV": null}], "formation_energy_with_fermi_level_at_valence_band_top_eV": {"+1": -1.75, "0": null, "-1": 4.78}, "formation_energy_with_fermi_level_in_mid_gap_eV": 0.15, "growth_for_these_energies": {"chemical_potentials_from_elements_at_0_K_eV": {"Li": -0.46}, "in_equilibrium_with": ["solid RbH from the Materials Project", "solid Li₂PdH₂ from the Materials Project", "solid Rb₂PdH₂ (structure by analogy)"]}, "unpaired_electrons": {"+1": 0, "0": 1}}, "structure": {"cell": {"a": 7.727, "c": 6.024}, "sites": [["Rb", "2a", 0, 0, 0], ["Rb", "4h", 0.1841, 0.6841, 0.5], ["Pd", "2d", 0, 0.5, 0], ["H", "2b", 0, 0, 0.5], ["H", "8k", 0.3922, 0.8922, 0.1911]], "relaxed_in": "r²SCAN", "starting_structure": "a measured one, of the deuterated compound, from the Crystallography Open Database"}, "ground_state": {"method": "r²SCAN", "program": "our DFT code", "energy_above_hull_meV_per_atom": 0, "magnetic_order": "none"}, "notes_on_the_results": {"notes": ["Aligned by the mean electrostatic potential, HSE06's valence-band top lies 0.47 eV below r²SCAN's, and its conduction-band bottom 0.28 eV above r²SCAN's, whose gap is 3.05 eV with the supercell's settings. Unless it is said below, a deep level stays put while those edges move, so its depth changes by that edge's shift.", "It isn't known whether the defect can turn negative.", "At a charge of +1, it has 4 H at 1.88 to 2.06 Å, and 2 H atoms have moved 1.2 to 1.3 Å towards it. At a charge of 0 the defect has the localised electron. 53% of its orbital is on one Pd. The Pd's 4 bonds to H, of 1.63 to 1.67 Å, lengthen by 0.10 Å.", "At a charge of −1 it or the atoms near it can rearrange, but the best such structure that was found misses being stable by 0.36 eV where it comes nearest: it has 3 H at 1.86 to 2.19 Å, and 3 H atoms have moved 0.9 to 1.2 Å off their sites.", "By these energies the crystal can't form from H₂ at 1000 K and 1 bar (−0.71 eV for H), so the growth that needs the least of that gas is taken, whether or not it is the best. From its element at 0 K, whatever else that would form, it costs 0.46 eV less.", "The following capture's numbers are only for information, and aren't settled, since the energy of one of its two charges isn't. At a charge of 0 the defect can capture a hole from the valence-band top, which frees 2.37 eV. The atoms then move, by 4.1 amu^½ Å in mass-weighted distance, and give 1.13 eV to phonons, so the emission peaks at 1.24 eV. Of that relaxation, 0.37 eV is the correction for the cell's size, mostly for the ions' polarisation beyond it. The motion and its forces are only those within the cell. By the forces that set off that motion, the phonons' mean energy is 130 meV, and so the Huang–Rhys factor is 8.7. That makes the band 0.90 eV wide at half its height in the cold, and 0.91 eV at 300 K. The two states' parabolas cross 0.34 eV up, which is the classical barrier to capture without light. Any error in HSE06's gap passes into these energies.", "At a charge of 0 the electron is loosely trapped. In our tests such ones came out up to 1.1 eV deeper than in HSE06, so that charge's energy and levels aren't settled.", "These numbers aren't settled, and are only for information. With the Fermi level at the valence-band top, the formation energy came out at 0.63 eV at a charge of 0. A localised carrier's energy is from an orbital of the distorted cell without it, and moves with its band edge from r²SCAN to HSE06. Counted from the valence-band top, the runs put the level (+1/0) at 2.37 eV.", "With the Fermi level less than 1.75 eV above the valence-band top its energy is below zero, so it would form until it had pushed the Fermi level back."], "on_the_method": {"known_error": "This sort of defect wasn't checked systematically, but donors' levels deeper than 0.1 eV were 0.4 eV from measured ones on average, and anion vacancies' 0.6 eV; formation energies were 0.5 eV off for Schottky and Frenkel pairs, nearly all in halides, and a like calculation of neutral oxygen vacancies was 0.8 eV off."}}, "run_times": {"this_property": ["Our DFT code, r²SCAN single point (18 atoms, 36 k-points): 14 s on 4 vCPUs (Intel Xeon).", "Our DFT code, HSE06 single point with band energies (18 atoms, 3×3×3 k-mesh, bands at 2 k-points): 23 s on 16 vCPUs (AMD EPYC).", "Our DFT code, r²SCAN single point with band energies (18 atoms, 54 k-points, bands at 4 k-points): 17 s on 4 vCPUs (Intel Xeon).", "Our DFT code, r²SCAN DFPT Γ-point phonons, permittivity and Born charges with their ground state (18 atoms, 36 k-points, further k-points of its own for the field's response): 17 s on 16 vCPUs (AMD EPYC).", "pydefect, finite-size charge corrections, 15 runs: 2 to 3 s each on 4 vCPUs (AMD EPYC), summing to 32 s.", "Its runs, timed or not, include those on the perfect crystal, and any on an element, but not those behind its hull of competing phases."]}}